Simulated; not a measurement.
{"formula": "C9H9N3O4", "space_group": "P-1", "property": "electric field gradients and quadrupole couplings", "method": {"name": "r²SCAN+rVV10", "program": "dft", "known_error": "In our tests on 74 crystals, 83 quadrupole couplings of various elements lay typically 10% from the measured ones, and within 25% four times in five, though small ones can be far off."}, "notes": ["The gradients are for atoms at rest. Vzz is the tensor's principal value of largest size. A coupling is the size of eQVzz/h, for the isotope's tabulated quadrupole moment Q (Stone, IAEA, INDC(NDS)-0833, 2021). A site's number counts its element's sites in the structure's order.", "Our tests had no ²H, and no ¹⁴N in a molecule. Where water or a CH₃, NH₃ or NH₄ group turns, a measured coupling is an average, and can be far smaller.", "The remaining notes are on the crystal's structure and ground state.", "In a crystal of molecules, the gap in r²SCAN+rVV10 was typically 35 to 45% narrower than by G₀W₀ in our tests."], "caution": "Some of these results are doubtful; see the notes after them.", "structure": {"cell": {"a": 6.756, "b": 7.734, "c": 10.129, "alpha": 76.08, "beta": 91.07, "gamma": 68.38}, "sites": [["C", "2i", 0.0032, 0.2459, 0.2722], ["C", "2i", 0.1164, 0.615, 0.6528], ["C", "2i", 0.1195, 0.1994, 0.0618], ["C", "2i", 0.161, 0.6595, 0.5173], ["C", "2i", 0.2646, 0.4819, 0.4918], ["C", "2i", 0.3189, 0.0411, 0.7629], ["C", "2i", 0.3446, 0.4315, 0.3672], ["C", "2i", 0.3688, 0.1365, 0.6337], ["C", "2i", 0.3846, 0.5517, 0.1382], ["H", "2i", 0.0604, 0.0849, 0.0686], ["H", "2i", 0.0945, 0.2886, 0.9574], ["H", "2i", 0.1243, 0.8001, 0.4478], ["H", "2i", 0.2889, 0.1389, 0.1009], ["H", "2i", 0.3068, 0.0962, 0.5505], ["H", "2i", 0.2783, 0.4936, 0.0992], ["H", "2i", 0.3644, 0.6913, 0.0715], ["H", "2i", 0.4502, 0.5506, 0.8495], ["H", "2i", 0.4565, 0.9144, 0.3644], ["O", "2i", -0.0013, 0.3279, 0.1404], ["O", "2i", 0.0974, 0.0748, 0.328], ["O", "2i", 0.3254, 0.5874, 0.2688], ["O", "2i", 0.4167, 0.2675, 0.3555], ["N", "2i", 0.1876, 0.4233, 0.7081], ["N", "2i", 0.2751, 0.3458, 0.6097], ["N", "2i", 0.2886, 0.9538, 0.8641]], "relaxed_in": "r²SCAN+rVV10", "starting_structure": "a measured one from the Crystallography Open Database"}, "values": {"sites": {"C1": {"Vzz_1e21_V_per_m2": 3.11, "asymmetry": 0.93}, "C2": {"Vzz_1e21_V_per_m2": -1.29, "asymmetry": 0.43}, "C3": {"Vzz_1e21_V_per_m2": 5.43, "asymmetry": 0.07}, "C4": {"Vzz_1e21_V_per_m2": 2.56, "asymmetry": 0.46}, "C5": {"Vzz_1e21_V_per_m2": -1.95, "asymmetry": 0.82}, "C6": {"Vzz_1e21_V_per_m2": -3.4, "asymmetry": 0.08}, "C7": {"Vzz_1e21_V_per_m2": 2.94, "asymmetry": 0.9}, "C8": {"Vzz_1e21_V_per_m2": 3.55, "asymmetry": 0.68}, "C9": {"Vzz_1e21_V_per_m2": 5.42, "asymmetry": 0.09}, "H1": {"Vzz_1e21_V_per_m2": 2.76, "asymmetry": 0.09, "isotope": "2H", "quadrupole_coupling_size_MHz": 0.191, "highest_NQR_line_MHz": 0.147}, "H2": {"Vzz_1e21_V_per_m2": 2.73, "asymmetry": 0.09, "isotope": "2H", "quadrupole_coupling_size_MHz": 0.189, "highest_NQR_line_MHz": 0.146}, "H3": {"Vzz_1e21_V_per_m2": 2.77, "asymmetry": 0.03, "isotope": "2H", "quadrupole_coupling_size_MHz": 0.192, "highest_NQR_line_MHz": 0.145}, "H4": {"Vzz_1e21_V_per_m2": 2.76, "asymmetry": 0.09, "isotope": "2H", "quadrupole_coupling_size_MHz": 0.191, "highest_NQR_line_MHz": 0.147}, "H5": {"Vzz_1e21_V_per_m2": 2.61, "asymmetry": 0.07, "isotope": "2H", "quadrupole_coupling_size_MHz": 0.18, "highest_NQR_line_MHz": 0.138}, "H6": {"Vzz_1e21_V_per_m2": 2.73, "asymmetry": 0.1, "isotope": "2H", "quadrupole_coupling_size_MHz": 0.189, "highest_NQR_line_MHz": 0.146}, "H7": {"Vzz_1e21_V_per_m2": 2.7, "asymmetry": 0.1, "isotope": "2H", "quadrupole_coupling_size_MHz": 0.187, "highest_NQR_line_MHz": 0.145}, "H8": {"Vzz_1e21_V_per_m2": 2.76, "asymmetry": 0.11, "isotope": "2H", "quadrupole_coupling_size_MHz": 0.19, "highest_NQR_line_MHz": 0.148}, "H9": {"Vzz_1e21_V_per_m2": 2.49, "asymmetry": 0.07, "isotope": "2H", "quadrupole_coupling_size_MHz": 0.172, "highest_NQR_line_MHz": 0.132}, "O1": {"Vzz_1e21_V_per_m2": 15.1, "asymmetry": 0.32, "isotope": "17O", "quadrupole_coupling_size_MHz": 9.35, "highest_NQR_line_MHz": 2.75}, "O2": {"Vzz_1e21_V_per_m2": -14.6, "asymmetry": 0.11, "isotope": "17O", "quadrupole_coupling_size_MHz": 9.03, "highest_NQR_line_MHz": 2.7}, "O3": {"Vzz_1e21_V_per_m2": 15.3, "asymmetry": 0.36, "isotope": "17O", "quadrupole_coupling_size_MHz": 9.48, "highest_NQR_line_MHz": 2.77}, "O4": {"Vzz_1e21_V_per_m2": -14.7, "asymmetry": 0.07, "isotope": "17O", "quadrupole_coupling_size_MHz": 9.12, "highest_NQR_line_MHz": 2.73}, "N1": {"Vzz_1e21_V_per_m2": -9.57, "asymmetry": 0.54, "Vzz_axis": "at 69° to its shortest bond (to N)", "isotope": "14N", "quadrupole_coupling_size_MHz": 4.73, "highest_NQR_line_MHz": 4.18}, "N2": {"Vzz_1e21_V_per_m2": -6.34, "asymmetry": 0.36, "Vzz_axis": "at 90° to its shortest bond (to N)", "isotope": "14N", "quadrupole_coupling_size_MHz": 3.13, "highest_NQR_line_MHz": 2.63}, "N3": {"Vzz_1e21_V_per_m2": -8.28, "asymmetry": 0.1, "Vzz_axis": "towards a neighbouring C", "isotope": "14N", "quadrupole_coupling_size_MHz": 4.09, "highest_NQR_line_MHz": 3.17}}}, "ground_state": {"method": "r²SCAN+rVV10", "program": "dft", "energy_above_hull_meV_per_atom": 303, "magnetic_order": "none"}, "notes_on_the_results": {"notes": ["By Löwdin's projections, N1's p orbital along the axis of Vzz holds 1.54 electrons, and the two across it 1.10 each on average; N2's p orbital along the axis of Vzz holds 1.45 electrons, and the two across it 1.13 each on average; N3's p orbital along the axis of Vzz holds 1.49 electrons, and the two across it 1.10 each on average. These counts move charge from anions to cations, so they compare only between sites with like neighbours, and to about 0.03 electron. In our tests such counts followed large changes of a gradient, but not always those of about 10%.", "Where the asymmetry is near 1, Vzz's sign and axis say little.", "The remaining notes are on the crystal's structure and ground state.", "Its volume ends 9% smaller and its cell's c ends 9% shorter than in the measured structure from which it began. The calculation leaves out thermal and zero-point expansion."]}, "run_times": {"this_property": ["r²SCAN+rVV10 single point with electric field gradients (50 atoms, 90 k-points): 21 s on 16 vCPUs (AMD EPYC).", "r²SCAN+rVV10 single point (50 atoms, 90 k-points): 24 s on 16 vCPUs (AMD EPYC).", "Together these used 12 vCPU-minutes."]}}